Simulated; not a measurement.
{"formula": "Tl3TbBi2S6", "space_group": "C2/m", "property": "band gap", "method": {"name": "HSE06, without phonons or spin–orbit coupling, but for the values that name the coupling", "program": "Our DFT code (and our DFT code for the ground state's spin–orbit coupling)", "known_error": "In our tests on 56 compounds of Tl, Pb or Bi, HSE06 without spin–orbit coupling missed the measured gap by 0.5 eV on average, and was usually too wide."}, "notes": ["Real 4f levels can lie within the gap, and absorb light below it.", "In our tests on 16 gaps under 4 eV, HSE06 with the coupling was 0.2 eV narrower than measured on average, and it can be 1 eV narrower in an ionic crystal.", "Coordinates of k are in the reciprocal axes of the conventional cell.", "The remaining notes are on the crystal's structure and ground state.", "Tb is calculated as trivalent, with its 4f electrons held in the core, so their moment and levels are left out. Its PAW file is pslibrary's, regenerated with an added f projector that was set by agreement with VASP."], "structure": {"cell": {"a": 7.052, "b": 12.215, "c": 7.747, "beta": 107.64}, "sites": [["Tl", "2a", 0, 0, 0], ["Tl", "4g", 0, 0.3329, 0], ["Tb", "2d", 0, 0.5, 0.5], ["Bi", "4h", 0, 0.1665, 0.5], ["S", "4i", 0.2427, 0, 0.7078], ["S", "8j", 0.2322, 0.3367, 0.7076]], "relaxed_in": "r²SCAN+rVV10", "starting_structure": "a calculated one from the Alexandria database"}, "values": {"band_gap_eV": 1.51, "gap_type": "indirect", "valence_top_at": "zone-boundary point k = (0, 0, 0.5)", "conduction_bottom_at": "zone-boundary point k = (0, 1, 0)", "least_direct_gap_eV": 1.96, "least_direct_gap_at": "zone-boundary point k = (0, 1, 0)", "band_gap_with_spin_orbit_eV": 1.17, "least_direct_gap_with_spin_orbit_eV": 1.59}, "ground_state": {"method": "r²SCAN+rVV10", "program": "Our DFT code, and our DFT code for spin–orbit coupling", "energy_above_hull_meV_per_atom": 0, "band_gap_eV": 1.19, "band_gap_with_spin_orbit_eV": 0.85, "magnetic_order_without_4f_moments": "none"}, "notes_on_the_results": {"notes": ["The gap with spin–orbit coupling is HSE06's, less the 0.34 eV that the coupling takes from the gap in r²SCAN+rVV10 on this structure. That is only an estimate. The least direct gap with it is estimated in the same way. HSE06 itself wasn't run with the coupling, which the build that ran it can't add with 4f electrons in the core.", "The remaining notes are on the crystal's structure and ground state.", "The earlier builds can't add it with PAW files that hold 4f electrons in the core. The two runs' gaps are 0.85 eV with the coupling and 1.19 eV without it, and the gap that is given adds that change to the ground state's own."]}, "run_times": {"this_property": ["Our DFT code, HSE06 single point with band energies (12 atoms, 48 k-points, bands at 4 k-points): 4.2 min on 16 vCPUs (Intel Xeon)."]}}